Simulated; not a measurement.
{"material": "amorphous Zr₇₆Hf₁₄Ta₁₀ oxide", "nominal_atomic_percent": {"Hf": 4.59, "O": 67.21, "Ta": 3.28, "Zr": 24.92}, "how_its_cells_were_made": "The learned potential PET-MAD-S 1.6 cooled 6 melts of about 100 atoms (starting temperature 3800 to 4200 K) at 83 to 93 K/ps, with its pressure corrected to DFT's, to 45% of their starting temperature, and then to 300 K in a few ps. VASP, in r²SCAN+rVV10 without spin, then relaxed each glass's atoms and volume at 0 K. Springs kept the hot anions from pairing. So fast a quench leaves more disorder than a real glass has, and the composition may really crystallise or unmix.", "cell": "Number 6 of 6. One cell's values scatter about the glass's.", "atoms_in_the_cell": {"Hf": 4, "O": 68, "Ta": 4, "Zr": 25}, "structure": {"method": "A learned potential's quench, last relaxed in r²SCAN+rVV10 by our DFT code.", "cubic_cell_side_angstrom": 10.792, "positions_angstrom": {"Hf": [[10.74, 6.53, 1.03], [9.5, 8.56, 3.24], [4.07, 4.72, 2.26], [3.21, 6.22, 9.67]], "O": [[6.38, 1.62, 7.34], [2.13, 1.19, 3.48], [5.44, 3.26, 1.45], [9.46, 4.92, 1.2], [4.79, 3.57, 3.95], [8.44, 10.28, 0.13], [0.61, 7.93, 2.51], [4.9, 1.0, 2.63], [5.53, 6.33, 2.57], [7.58, 8.71, 3.44], [0.4, 0.15, 1.08], [5.73, 4.34, 6.35], [1.77, 6.09, 7.93], [9.22, 8.53, 8.48], [3.17, 6.83, 2.12], [9.76, 10.52, 3.17], [2.84, 0.83, 0.57], [2.23, 10.1, 9.43], [10.37, 4.04, 8.48], [1.01, 2.22, 10.18], [6.8, 7.44, 5.83], [8.18, 10.37, 5.84], [9.8, 0.27, 8.58], [5.56, 0.39, 4.87], [0.01, 0.31, 5.77], [3.74, 2.27, 6.42], [7.1, 5.12, 0.19], [4.36, 0.31, 8.52], [9.72, 8.31, 5.27], [3.7, 7.95, 10.66], [7.27, 3.59, 8.9], [4.67, 5.11, 8.67], [4.24, 5.25, 0.28], [3.01, 0.03, 5.67], [5.08, 8.94, 3.41], [5.13, 9.89, 0.33], [4.09, 2.51, 9.93], [4.02, 6.24, 6.13], [3.79, 7.67, 8.18], [9.46, 4.6, 5.5], [1.32, 6.01, 10.42], [7.6, 2.49, 4.97], [6.47, 7.8, 0.84], [7.66, 4.18, 2.89], [6.88, 10.01, 8.97], [9.15, 2.24, 10.24], [7.69, 5.56, 7.28], [2.98, 5.23, 3.95], [10.52, 2.5, 4.49], [6.33, 7.59, 8.94], [2.63, 8.31, 4.55], [1.78, 3.69, 5.81], [8.96, 2.18, 7.41], [8.85, 6.34, 3.62], [10.09, 6.47, 7.17], [1.3, 1.71, 7.67], [3.12, 9.43, 2.04], [6.54, 1.71, 10.49], [0.51, 5.46, 2.84], [1.22, 6.4, 5.41], [7.91, 1.27, 2.75], [9.41, 6.4, 9.92], [2.51, 3.63, 1.74], [0.37, 8.32, 10.63], [8.97, 7.65, 1.34], [0.92, 8.66, 7.39], [5.18, 9.49, 6.75], [10.33, 2.58, 1.96]], "Ta": [[1.87, 6.78, 3.6], [4.72, 8.07, 1.68], [4.83, 0.69, 6.65], [10.5, 2.06, 8.73]], "Zr": [[2.53, 7.67, 6.51], [1.47, 2.03, 1.63], [3.85, 4.25, 5.58], [9.09, 1.05, 4.65], [0.17, 7.28, 8.84], [9.94, 9.67, 6.93], [8.78, 4.48, 10.07], [8.68, 6.56, 5.71], [7.94, 8.49, 10.1], [5.56, 3.88, 10.16], [0.42, 4.87, 6.72], [9.28, 0.83, 1.3], [1.78, 9.61, 0.49], [7.65, 1.07, 8.96], [7.46, 6.2, 1.96], [6.39, 2.54, 3.25], [7.55, 3.55, 6.77], [4.92, 9.16, 9.1], [1.56, 1.61, 5.45], [5.74, 6.33, 7.34], [6.53, 9.28, 5.01], [9.71, 4.17, 3.28], [2.64, 1.27, 9.24], [3.67, 10.48, 3.73], [4.9, 1.07, 0.67]]}}, "density": {"method": "The volume that VASP's r²SCAN+rVV10 gave after the learned potential's quench.", "known_error": "It was 4% from the measured density (root mean square) in 45 oxide glasses and dense films.", "g_per_cm3": 6.35}, "thermal_conductivity": {"method": "Calculated by the harmonic theory of Allen and Feldman, in r²SCAN+rVV10 without spin, by our plane-wave PAW DFT code. That relaxed the cell's atoms again at its volume, to 0.003 eV/Å, and found its force constants by perturbation theory, at 500 eV and Γ. They were interpolated to 4×4×4 wavevectors, with the long-ranged forces of the Born charges. A mode's diffusivity sums its couplings to the others by the heat flux, and we gave that sum's delta function a Gaussian's standard deviation of 1.1 meV, which is four spacings of the lower half of the modes. The modes have Bose–Einstein statistics, and the structure is frozen at every temperature. Anharmonicity, the long free paths of sound waves, any electrons' heat and a film's interfaces are left out.", "known_error": "It usually reads low, and it failed its check on films. For about 55 bulk oxide glasses at room temperature, it gave a median 0.8 of the measured value, and 0.65 to 1.1 for eight in ten. About a quarter of those were measured as diffusivities, which we multiplied by our own heat capacities. For 19 oxide and nitride films the median was 0.8 too, but that range was 0.5 to 1.6, and it predicted the changes between one laboratory's films no better than assuming none. In–Zn and In–Ga–Zn oxides read 0.45 to 0.75, and no oxide of Hf or Zr could be checked. Other temperatures are nearly unchecked, and the cold values can be much lower still, as Si₃N₄'s was at 100 K.", "cautions": ["Some of these results are doubtful; see the notes after them."], "at_300_k_w_per_m_k": 1.01, "along_x_y_and_z_at_300_k_w_per_m_k": [1.06, 0.966, 1.01], "by_temperature_w_per_m_k": {"100 K": 0.481, "150 K": 0.688, "200 K": 0.836, "250 K": 0.939, "300 K": 1.01, "400 K": 1.1, "500 K": 1.15, "600 K": 1.18}, "notes_on_the_results": {"cautions": ["In this cell, some interpolated modes away from Γ are imaginary, and are left out."]}}, "dielectric_response": {"method": "Perturbation theory in r²SCAN+rVV10 by our DFT code, on a shifted 2×2×2 mesh, with the ions' part from the harmonic modes at Γ. One soft mode can dominate that part in a cell.", "known_error": "These weren't themselves checked against measurements. In 356 oxide cells both constants were a median 2% above those of a method in VASP, whose static constant erred by about 25% against measured oxides. That one was 1.6 to 1.8 times too high for five of nine films with much La or Zr, and only 0.4 to 0.6 of the four highest measured constants, those of Nb₂O₅, SrTa₂O₆, LaLuO₃ and a bismuth borate.", "electronic_dielectric_constant": 4.72, "static_dielectric_constant": 24.8, "mean_born_charges_e": {"Hf": 4.99, "O": -2.61, "Ta": 6.23, "Zr": 5.3}}, "run_times": ["r²SCAN+rVV10 relaxation, perturbation theory with a field and Allen–Feldman sums in our DFT code (101 atoms): 614 s on 16 vCPUs (AMD EPYC)."]}